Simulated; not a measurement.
{"formula": "Li3NpO4", "space_group": "I4/mmm", "property": "effective masses", "method": {"name": "r²SCAN without spin–orbit coupling or phonons, as the bare bands' conductivity masses, averaged over each edge's carriers at 300 K", "program": "The DFT code and BoltzTraP2 26.3.1"}, "notes": ["A carrier's mass is the harmonic mean over directions.", "The distance to the next band is the least at one k-point, among the states within 0.1 eV of the edge.", "The masses are averaged over magnetic domains.", "The moments are held in their order, which a real crystal may have lost at 300 K. Another order, even of nearly the same energy, can halve or double a heavy mass.", "Values are capped at 50 mₑ. A heavier mass is only rough, and the interpolation's noise can make it far too light.", "In reality an actinide's 5f bands are much changed by spin–orbit coupling and by correlation, which are left out, so the figures for any edge that is made of them are only a rough guide.", "The remaining notes are on the crystal's structure and ground state.", "A partly filled 5f shell has several states in r²SCAN, and a calculation can end in one that is up to 0.1 eV per atom above the lowest, with another gap and another ranking of the magnetic orders.", "The ground state's moments on neptunium are the spins alone, without the orbital moments that spin–orbit coupling brings. The real moments on neptunium, and their order, may be quite different, or they may vanish.", "r²SCAN puts the filled 5f levels of neptunium too high and the empty ones too low, so the real gap may be much wider than r²SCAN's, as it was by 1.5 to 2 eV in our tests of three dioxides.", "With spin–orbit coupling a gap in r²SCAN is usually too narrow, so it needn't be nearer the real one than the gap without.", "r²SCAN can choose the wrong magnetic order, or give one to a crystal that really has none."], "caution": "Some of these results are doubtful; see the notes after them.", "structure": {"cell": {"a": 4.48, "c": 8.278}, "sites": [["Li", "2a", 0, 0, 0], ["Li", "4d", 0, 0.5, 0.25], ["Np", "2b", 0, 0, 0.5], ["O", "4c", 0, 0.5, 0], ["O", "4e", 0, 0, 0.2619]], "relaxed_in": "r²SCAN", "starting_structure": "a guess, made by putting other elements into another crystal's structure, and relaxing or resizing it with learned potentials"}, "values": {"electron_mass_mₑ": 4.8, "electron_masses_by_direction_mₑ": {"in the ab plane": 3.3, "along c": "over 50"}, "electron_density_of_states_mass_mₑ": 8.5, "effective_density_of_conduction_states_at_300_K_per_cm3": 6.2e+20, "distance_to_the_next_conduction_band_of_its_spin_eV": 0.12, "hole_mass_mₑ": 4.5, "hole_masses_by_direction_mₑ": {"in the ab plane": 3.0, "along c": "over 50"}, "hole_density_of_states_mass_mₑ": 11, "effective_density_of_valence_states_at_300_K_per_cm3": 9.5e+20, "distance_to_the_next_valence_band_of_its_spin_eV": 0.5}, "ground_state": {"method": "r²SCAN", "program": "dft", "energy_above_hull_meV_per_atom": 9, "magnetic_order": "antiferromagnetic"}, "notes_on_the_results": {"notes": ["Electrons: 3.31 mₑ in the ab plane and 65 along c, with a harmonic mean of 4.84. Their density-of-states mass, with all bands and valleys, is 8.49 mₑ. At the edge's own wavevector, the next band of its spin lies 0.23 eV higher. Among the states within 0.1 eV of the edge, that vertical distance falls to about 0.12 eV.", "Holes: 3.02 mₑ in the ab plane and 580 along c, with a harmonic mean of 4.51. Their density-of-states mass, with all bands and valleys, is 11.3 mₑ. At the edge's own wavevector, the next band of its spin lies 0.55 eV lower. Among the states within 0.1 eV of the edge, that vertical distance falls to about 0.50 eV.", "The gap of these bands, 0.97 eV, is well under HSE06's, 3.06, so their edges may be other states than the real ones, or have other shapes.", "The magnetic cell is twice as large as the crystal's primitive cell. That folds the bands, so the next band can be the same one, brought from another wavevector.", "The remaining notes are on the crystal's structure and ground state.", "In its magnetic order, a distortion strains the crystal by up to 0.7% and shifts atoms by up to 0.04 Å, which is averaged out in the structure that is given."], "on_the_method": {"known_error": "We have no test on magnets or on bands as narrow as its electrons' and holes', whose masses depend strongly on the functional, and whose real carriers often hop as small polarons."}}, "run_times": {"this_property": ["r²SCAN single point with band energies, 6 runs (16 atoms, 240 k-points, spin-polarised): from 31 s (bands at 49 k-points) to 56 s (bands at 320 k-points) on 16 vCPUs (Intel Xeon), summing to 4.2 min.", "BoltzTraP2, band interpolation and Boltzmann transport (16 atoms, 10 bands, 406 irreducible k-points): 11 s on 4 vCPUs (Intel Xeon).", "Together these used 69 vCPU-minutes."]}}